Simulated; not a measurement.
{"formula": "MnH10C8O12", "space_group": "P-1", "property": "one free layer's structure and bands, and the energy to peel it off the crystal", "method": {"name": "r²SCAN+U+rVV10 (U = 1.7 eV on Mn), with HSE06 for the gap that is marked so", "program": "dft", "known_error": "Layers with moments or a Hubbard U are all but untested against measurement, and in our tests of r²SCAN+rVV10 on others its exfoliation energies lay within the wide scatter of measurements for three crystals and 35% under the one measurement for a fourth, the gaps of 11 monolayers were on average a fifth narrower than tunnelling spectra give on a substrate (which itself narrows them), and the ionisation energies of three dichalcogenides were within 0.15 eV of the usual values on a substrate, so that with the narrow gaps their affinities came out 0.4 to 0.6 eV too large, while wide-gap BN's ionisation energy was 1.5 eV too small. Those tests were all without HSE06."}, "notes": ["Energies are for each Å² that the layer has in the crystal.", "The layers touch through hydrogen atoms and may be held by hydrogen bonds, which hold none of the crystals in our tests.", "Here k is in the reciprocal vectors of the layer's cell.", "The layer's gap and levels depend on the Hubbard U, and on the program: in our tests on three such layers, two programs' gaps differed by 0.03 to 0.5 eV.", "The layer's values leave out spin–orbit coupling.", "The free layer keeps the order of spins that it has within the crystal, and no other was tried.", "The shortest contact between the crystal's layers is H–O.", "The layer was relaxed with about 14 Å of vacuum between its images, keeping its symmetry, and wasn't tested for distortions or unstable vibrations. Its cell is converged to about 0.3% by its stress, with any steps made between relaxations in fixed cells.", "The space group and the ground state are the bulk crystal's, as are the sizes of the errors in the later notes, though their warnings about the method hold for the layer too.", "The remaining notes are on the crystal's structure and ground state.", "In our tests on oxides of divalent Mn or Ni, the gap in r²SCAN with a U was mostly too narrow, by up to 1.8 eV.", "r²SCAN+U+rVV10 can choose the wrong magnetic order, or give one to a crystal that really has none."], "caution": "Some of these results are doubtful; see the notes after them.", "structure": {"free_layer": {"layer_group_in_its_standard_setting": "p-1", "cell": {"a": 8.279, "b": 10.58, "gamma": 87.57}, "columns": ["element", "x", "y", "height_Å", "moment_within_its_sphere_μB"], "atoms": [["Mn", 0.0, 0.0, 0.0, 4.2], ["H", 0.1386, 0.0322, -2.498, 0.0], ["H", 0.2703, 0.0443, -1.399, 0.0], ["H", 0.8137, 0.7875, -0.427, 0.0], ["H", 0.987, 0.7313, -0.033, 0.0], ["H", 0.5, 0.0, 0.0, 0.0], ["H", 0.5, 0.5, 0.0, 0.0], ["H", 0.013, 0.2687, 0.033, 0.0], ["H", 0.1863, 0.2125, 0.427, 0.0], ["H", 0.7297, 0.9557, 1.399, 0.0], ["H", 0.8614, 0.9678, 2.498, 0.0], ["C", 0.7166, 0.1628, -0.853, 0.01], ["C", 0.7344, 0.301, -0.598, 0.0], ["C", 0.5471, 0.1772, -0.54, 0.0], ["C", 0.5553, 0.311, -0.378, 0.0], ["C", 0.4447, 0.6889, 0.378, 0.0], ["C", 0.4529, 0.8228, 0.54, 0.0], ["C", 0.2656, 0.699, 0.598, 0.0], ["C", 0.2834, 0.8372, 0.853, 0.01], ["O", 0.1786, 0.9954, -1.677, 0.01], ["O", 0.8091, 0.0717, -1.171, 0.01], ["O", 0.8481, 0.37, -0.501, 0.0], ["O", 0.9266, 0.8061, -0.391, 0.01], ["O", 0.4343, 0.0984, -0.354, 0.0], ["O", 0.4493, 0.3958, -0.098, 0.0], ["O", 0.5507, 0.6042, 0.098, 0.0], ["O", 0.5657, 0.9016, 0.354, 0.0], ["O", 0.0733, 0.1939, 0.391, 0.01], ["O", 0.1519, 0.63, 0.501, 0.0], ["O", 0.1909, 0.9284, 1.171, 0.01], ["O", 0.8214, 0.0046, 1.677, 0.01]], "relaxed_in": "r²SCAN+U+rVV10 (U = 1.7 eV on Mn)"}, "bulk_crystal": {"cell": {"a": 5.072, "b": 7.317, "c": 8.834, "alpha": 65.34, "beta": 76.58, "gamma": 75.24}, "sites": [["Mn", "1a", 0, 0, 0], ["H", "1b", 0, 0, 0.5], ["H", "1g", 0, 0.5, 0.5], ["H", "2i", 0.088, 0.3886, 0.8602], ["H", "2i", 0.1834, 0.2996, 0.0369], ["H", "2i", 0.2402, 0.823, 0.2842], ["H", "2i", 0.4692, 0.7747, 0.1441], ["C", "2i", 0.3285, 0.3148, 0.2833], ["C", "2i", 0.3692, 0.3325, 0.4359], ["C", "2i", 0.3654, 0.7984, 0.5661], ["C", "2i", 0.4, 0.822, 0.7159], ["O", "2i", 0.1421, 0.3764, 0.1953], ["O", "2i", 0.1934, 0.2664, 0.9373], ["O", "2i", 0.1828, 0.8744, 0.4678], ["O", "2i", 0.2276, 0.4157, 0.5356], ["O", "2i", 0.2698, 0.9246, 0.7995], ["O", "2i", 0.2689, 0.7992, 0.1801]], "relaxed_in": "r²SCAN+U+rVV10 (U = 1.7 eV on Mn)", "starting_structure": "a measured one from the Crystallography Open Database"}}, "values": {"exfoliation_energy_meV_per_Å2": 29.6, "exfoliation_energy_meV_per_atom": 92, "exfoliation_energy_without_relaxing_the_layer_meV_per_Å2": 39.6, "layer_band_gap_eV": 3.12, "layer_gap_is_direct": true, "layer_least_direct_gap_within_one_spin_eV": 3.27, "layer_valence_top_at": "k = (0.5, 0)", "layer_conduction_bottom_at": "k = (0.5, 0)", "layer_band_gap_hse06_eV": 4.08, "layer_ionisation_energy_eV": 5.27, "layer_electron_affinity_eV": 2.15, "layer_magnetic_order": "ferromagnetic", "layer_net_moment_μB_per_formula_unit": 5.0, "layer_thickness_between_outermost_nuclei_Å": 5.0, "layer_strain_when_freed_percent": {"least": -9.8, "greatest": 1.0}, "layer_spacing_in_the_crystal_Å": 2.97, "shortest_contact_between_layers_Å": 1.67}, "ground_state": {"method": "r²SCAN+U+rVV10", "program": "dft", "energy_above_hull_meV_per_atom": 197, "magnetic_order": "ferromagnetic", "kind_of_order_is_decided_in_this_method": false}, "notes_on_the_results": {"notes": ["The layer changes its shape when it's freed, with atoms moving by up to 2.5 Å.", "The edges of the layer's gap belong to opposite spins.", "Where the edges lie is less sure than the gap, since other valleys may come close.", "In HSE06, by the DFT code, at the same positions and without spin–orbit coupling, the layer's gap is 4.08 eV. The crystal's gap in HSE06 is 3.86 eV.", "The remaining notes are on the crystal's structure and ground state.", "The magnetic order is undecided, since the lowest states are too close to rank with confidence.", "The gap depends on the order: in r²SCAN+U+rVV10 and on the same k-points, another state, with opposed spins and no net moment, has a gap that is 0.07 eV wider."]}, "run_times": {"this_property": ["r²SCAN+U+rVV10 single point, 15 runs (31 atoms, spin-polarised): from 12 s to 23 s (both of those: 81 k-points) on 16 vCPUs (AMD EPYC), summing to 4.4 min.", "r²SCAN+U+rVV10 relaxation in a fixed cell, 12 runs (31 atoms, spin-polarised): from 43 s (9 k-points, cell with vacuum, 11 steps) to 83 s (81 k-points, 14 steps) on 16 vCPUs (AMD EPYC), summing to 11 min.", "r²SCAN+U+rVV10 single point with band energies, 2 runs (31 atoms, 9 k-points, spin-polarised, cell with vacuum): 70 s (bands at 46 k-points) and 95 s (bands at 42 k-points) on 16 vCPUs (AMD EPYC).", "HSE06 single point with band energies (31 atoms, 4 k-points, bands at 2 k-points, spin-polarised, cell with vacuum): 54 s on 32 vCPUs (AMD EPYC).", "HSE06 single point with band energies (31 atoms, 24 k-points, bands at 3 k-points, spin-polarised): 39 s on 16 vCPUs (AMD EPYC).", "Together these used 5.6 vCPU-hours."]}}